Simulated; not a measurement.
{"subject": "a clean grain boundary", "material": "Mo (bcc)", "boundary": "Σ49 (853)[-111] symmetric tilt boundary", "method": "Plane-wave PAW DFT in our DFT code, at 0 K, without vibrations or spin–orbit coupling. The cell is a periodic bicrystal of 92 atoms, with two equivalent boundaries about 15 Å apart. r²SCAN relaxed its atoms (to 0.01 eV/Å, from a shaken start in place of the program's test for saddles) and its third vector, with the other two held at r²SCAN's bulk lattice. The boundary's energy is the bicrystal's excess over the perfect crystal, on the same k-points in the plane. The work of separation is the energy to part one boundary into two faces in the same repeat, so it has no plastic work and no larger reconstruction. The faces are as the cut leaves them, and may keep part of the boundary. r²SCAN relaxed the faces on a coarser mesh, and their energy is on the bicrystal's. The values in PBEsol and RPBE are single points on r²SCAN's structures, scaled evenly to each method's own bulk volume. The bicrystal's mesh has 68 k-points, a Gaussian smearing of 0.15 eV is extrapolated to none, and the smooth cutoff's middle is 450 eV in r²SCAN, 450 eV in PBEsol and 450 eV in RPBE. The search for lower electronic states was on for these energies.", "search": "Potentials only proposed the structures. 698 trials, many with annealing, varied the grains' slide and the boundary's number of atoms, in repeats of up to 2 coincidence cells. Most ran on the learned potential NEP89, and the learned potential PET-MAD ranked the best. The first two searches, which were independent, ended on the same energy. r²SCAN relaxed 4 candidates, and this is the lowest that ended soundly, or the simplest within 0.003 J/m² plus 0.7% of it. The cut is the weakest that the potential found among 64 flat and wavy ones, with the two weakest compared in r²SCAN.", "lab_check": "This sort missed its lab check, of clean boundaries in metals. The median of three of our higher-energy boundaries stood for a polycrystal. The energies were measured hot, and ours are at 0 K. Works of separation are unchecked.", "our_tests": "These are of samples from all our crystals. Of 62 boundaries searched again, about three times as long and from other seeds, 4 fell by 3 to 5% in energy and no other by over 1%. In 30, grains 1.7 times as thick changed the energy by 1.3% on average (at most 6.5%), and the excess volume by 0.03 Å (10% of its mean). Relaxing 13 again, with no symmetry and the program's own tolerances and test for saddles, left 12 within 0.5%, while one grain of the other transformed. On six, VASP's r²SCAN was within 3% of our DFT code's in the work of separation, and in the energy within 4%, or 0.003 J/m² for a twin of 0.02.", "geometry": {"relation": "The upper grain is the lower one turned by 180° about the boundary's normal.", "disorientation_deg": 43.6, "lower_grain's_directions": {"x": "[-111]", "y": "[2 -11 13]"}, "r²SCAN_lattice_constants_A": [3.151, 3.151, 3.151], "in_series": ["symmetric tilt about [-111], at 43.6° (the tilt angle, which is 0° on (110))"]}, "boundary_energy_J_m2": {"r²SCAN": 1.956, "PBEsol": 1.915, "RPBE": 1.756}, "work_of_separation_J_m2": {"r²SCAN": 4.53, "PBEsol": 4.8, "RPBE": 3.89}, "agreement": "The methods agree on the sign of the boundary's energy, and span 10% of r²SCAN's value. The methods agree on the sign of the work of separation, and span 20% of r²SCAN's value.", "r²SCAN_form": {"about": "A bond joins atoms within 3.8 Å. An atom is disturbed if its nearest shells, of twelve or more atoms, lie, as a root mean square, over a tenth of the shortest bond from their places in either grain. A hole's radius is the distance from its middle to the nearest nucleus. Counts are for one boundary.", "excess_volume_A3_per_A2": 0.23, "repeat_in_coincidence_cells": 1, "repeat's_area_A2": 49.1, "the_boundary's_plane_is": "a glide plane", "disturbed_atoms_per_nm2": 24.4, "net_bonds_missing_per_nm2": 8.1, "bonds_cut_in_separation_per_nm2": 57.0, "shortest_distances_A": {"bicrystal": {"Mo–Mo": 2.45}, "bulk": {"Mo–Mo": 2.73}}, "roomiest_hole's_radius_A": {"bicrystal": 2.13, "bulk": 1.76}}, "r²SCAN_sites": {"about": "The 12 most disturbed of the boundary's unlike sites, and then the bulk's.", "columns": ["element", "height_over_the_boundary_A", "in_each_repeat", "bonds", "shortest_bond_A", "mean_bond_A", "voronoi_volume_A3", "bader_charge_e"], "rows": [["Mo", 0.58, 2, 12, 2.45, 2.82, 15.2, -0.12], ["Mo", 0.7, 2, 14, 2.67, 3.0, 17.2, -0.02], ["Mo", 1.02, 2, 14, 2.62, 3.05, 18.0, 0.05], ["Mo", 0.71, 2, 14, 2.63, 2.93, 15.8, 0.02], ["Mo", 1.75, 2, 13, 2.45, 2.92, 15.8, -0.07], ["Mo", 2.38, 2, 13, 2.67, 2.95, 17.1, 0.01], ["Mo", 1.94, 2, 14, 2.61, 2.94, 15.7, -0.03], ["Mo", 2.1, 2, 14, 2.63, 2.94, 15.9, -0.01], ["Mo", 2.93, 2, 14, 2.59, 2.91, 15.5, 0.02], ["Mo", 3.69, 2, 14, 2.63, 2.92, 15.9, 0.01], ["Mo", 4.15, 2, 14, 2.56, 2.91, 15.5, 0.03], ["Mo", 3.41, 2, 14, 2.64, 2.92, 15.7, 0.03], ["Mo", "bulk", null, 14, 2.73, 2.91, 15.6, 0.0]]}, "r²SCAN_other_forms": [{"repeat_in_coincidence_cells": 1, "boundary_energy_J_m2": 1.949, "excess_volume_A3_per_A2": 0.22}, {"repeat_in_coincidence_cells": 1, "boundary_energy_J_m2": 1.949, "excess_volume_A3_per_A2": 0.22}], "r²SCAN_structure": {"about": "The relaxed bicrystal, in Cartesian Å. One boundary lies at z = 14.87, and the other at about 0.", "cell": [[2.729, 0.0, 0.0], [0.91, 18.008, 0.0], [0.0, 0.0, 29.739]], "atoms": ["Mo 0.96 4.61 0.58", "Mo 1.01 0.15 0.70", "Mo 2.96 11.41 0.71", "Mo 2.88 7.07 1.02", "Mo 2.15 13.84 1.75", "Mo 0.21 2.52 1.94", "Mo 2.07 9.36 2.10", "Mo 1.12 16.23 2.38", "Mo 1.98 5.00 2.93", "Mo 1.16 11.74 3.19", "Mo 2.04 0.52 3.41", "Mo 1.13 7.37 3.69", "Mo 2.97 14.17 4.15", "Mo 1.11 2.92 4.44", "Mo 2.96 9.72 4.72", "Mo 2.06 16.55 5.01", "Mo 2.93 5.34 5.38", "Mo 2.06 12.11 5.70", "Mo 0.22 0.91 6.00", "Mo 2.05 7.72 6.30", "Mo 1.14 14.53 6.65", "Mo 2.04 3.30 6.96", "Mo 1.13 10.09 7.28", "Mo 2.96 16.92 7.59", "Mo 1.14 5.70 7.91", "Mo 2.96 12.48 8.22", "Mo 1.13 1.28 8.57", "Mo 2.96 8.10 8.87", "Mo 2.03 14.90 9.17", "Mo 0.26 3.66 9.49", "Mo 2.04 10.46 9.86", "Mo 1.13 17.29 10.15", "Mo 2.07 6.09 10.43", "Mo 1.13 12.84 10.72", "Mo 2.05 1.64 11.18", "Mo 1.14 8.49 11.46", "Mo 2.94 15.28 11.68", "Mo 1.20 4.01 11.94", "Mo 2.97 10.79 12.49", "Mo 2.02 17.65 12.76", "Mo 2.98 6.49 12.93", "Mo 1.94 13.17 13.12", "Mo 0.30 1.94 13.85", "Mo 1.13 15.60 14.16", "Mo 2.17 8.86 14.16", "Mo 2.22 4.39 14.29", "Mo 2.67 13.40 15.45", "Mo 2.63 17.86 15.57", "Mo 0.67 6.60 15.58", "Mo 0.76 10.94 15.89", "Mo 1.48 4.16 16.62", "Mo 3.43 15.49 16.81", "Mo 1.56 8.64 16.97", "Mo 2.52 1.78 17.25", "Mo 1.66 13.01 17.80", "Mo 2.48 6.27 18.06", "Mo 1.60 17.49 18.28", "Mo 2.51 10.64 18.56", "Mo 0.67 3.84 19.02", "Mo 2.53 15.09 19.31", "Mo 0.68 8.29 19.59", "Mo 1.58 1.46 19.88", "Mo 0.71 12.67 20.25", "Mo 1.58 5.89 20.57", "Mo 3.42 17.10 20.87", "Mo 1.59 10.29 21.17", "Mo 2.50 3.48 21.52", "Mo 1.59 14.71 21.83", "Mo 2.51 7.91 22.15", "Mo 0.68 1.09 22.46", "Mo 2.50 12.30 22.78", "Mo 0.68 5.53 23.09", "Mo 2.51 16.72 23.44", "Mo 0.68 9.91 23.74", "Mo 1.61 3.11 24.04", "Mo 3.38 14.35 24.35", "Mo 1.60 7.55 24.73", "Mo 2.50 0.71 25.02", "Mo 1.56 11.92 25.30", "Mo 2.51 5.17 25.59", "Mo 1.59 16.37 26.04", "Mo 2.49 9.52 26.33", "Mo 0.70 2.73 26.55", "Mo 2.44 14.00 26.81", "Mo 0.67 7.22 27.36", "Mo 1.62 0.36 27.63", "Mo 0.66 11.52 27.80", "Mo 1.70 4.84 27.99", "Mo 3.33 16.07 28.72", "Mo 2.51 2.41 29.03", "Mo 1.47 9.15 29.03", "Mo 1.42 13.62 29.16"]}, "run_times": ["search for the boundary's low forms, on the learned potential NEP89 (in LAMMPS) and the learned potential PET-MAD, 2 runs: 418 to 479 s each on 16 vCPUs (AMD EPYC).", "r²SCAN relaxation of the bulk, in our DFT code (1 atoms): 12 s on 16 vCPUs (AMD EPYC).", "r²SCAN relaxation of one form of the boundary, with single points of it and of the perfect crystal, in our DFT code, 3 runs (88 to 92 atoms): 646 to 1,022 s each on 16 vCPUs (AMD EPYC, Intel Xeon).", "r²SCAN relaxation of one form of the boundary, with single points of it and of the perfect crystal, in our DFT code (182 atoms): 1,229 s on 32 vCPUs (AMD EPYC).", "r²SCAN single points of the bicrystal and the perfect crystal, in our DFT code, 3 runs (88 to 92 atoms): 901 to 1,723 s each on 16 vCPUs (AMD EPYC).", "search for the weakest cut, on the learned potential PET-MAD (92 atoms): 77 s on 16 vCPUs (AMD EPYC).", "r²SCAN relaxation and single point of the cleaved cell, in our DFT code, 2 runs (92 atoms): 964 to 1,090 s each on 32 vCPUs (AMD EPYC).", "PBEsol relaxation of the bulk, in our DFT code (1 atoms): 13 s on 16 vCPUs (AMD EPYC).", "PBEsol single points of the bicrystal and the perfect crystal, in our DFT code (92 atoms): 625 s on 16 vCPUs (AMD EPYC).", "PBEsol single point of the cleaved cell, in our DFT code (92 atoms): 722 s on 32 vCPUs (AMD EPYC).", "RPBE relaxation of the bulk, in our DFT code (1 atoms): 13 s on 16 vCPUs (AMD EPYC).", "RPBE single points of the bicrystal and the perfect crystal, in our DFT code (92 atoms): 441 s on 16 vCPUs (AMD EPYC).", "RPBE single point of the cleaved cell, in our DFT code (92 atoms): 452 s on 32 vCPUs (AMD EPYC)."]}